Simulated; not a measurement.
{"material": "amorphous Ge₁₉As₁₀Te₇₁", "family": "selector and phase-change alloys", "design": {"base": "Te", "second": "Ge", "second_percent": 19, "third": "As", "third_percent": 10, "fourth": null, "fourth_percent": 0}, "nominal_atomic_percent": {"As": 10.0, "Ge": 19.0, "Te": 71.0}, "method": "A learned potential (a NEP) cooled 6 melts of about 100 atoms (starting temperature 1200 K) at 0.7 K/ps, under 0.3 GPa, and another, PET-MAD, annealed them. r²SCAN+rVV10 then relaxed each glass's atoms and volume at 0 K. The melts were cooled under a load, which was chosen to bring six trial glasses near their measured densities. So fast a quench leaves more disorder than a real glass has, and the composition may really crystallise or unmix. The cells were relaxed in r²SCAN+rVV10 at one k-point, without spin, first by VASP and then more tightly by our DFT code, which moved a cell's atoms by up to 1.19 Å. The density, the neighbours, the spectrum and HSE06's levels are our DFT code's, of the cells as it left them. The moduli, the formation energy and any dielectric constant are VASP's, of the cells as VASP had left them. A cell counts as relaxed if no force is over 0.15 eV/Å. A learned potential proposes how the ions follow a strain or a field, and directions in which it slides are pinned. That can leave one cell's modulus a fifth too high. The moduli are Voigt's averages, an upper bound. Neighbours are counted within 0.4 Å of the sum of their covalent radii but not across four-membered rings, and their means are over the atoms. The mean bond length averages each kind of bond's median. The formation energy is from the elements' crystals and molecules, whose runs had their own cutoff and k-meshes, with no correction. The electrons' responses are plain r²SCAN's. The spectrum is our DFT code's, of independent electrons on a 2×2×2 mesh, with the empty bands raised by HSE06's shift. Tauc's line is fitted where α is 100,000 to 400,000 per cm. The index is at 1550 nm, from that spectrum alone. The index leaves out the defects' absorption, below the Tauc gap or under 0.25 eV in r²SCAN. From that cut up to the foot of the range of Tauc's fit, or to 0.2 eV above the cut if that is higher, ε₂ is capped by a curve of Tauc's form, (1 − cut/E)², which is scaled to meet the spectrum there, so that ε₂ falls to zero with no step. That shape is a choice. The index's standard error holds the cut and the cap still. A nearly gapless cell's index can be a fifth from the others'. The gap between a cell's HSE06 levels is left out where its gap at Γ in r²SCAN+rVV10 is under 0.25 eV, as such a cell may have a lower state with spin. In plain r²SCAN the mean gap of the cells whose HSE06 gaps are given is 0.50 eV at Γ, but 0.37 eV on the spectrum's mesh, so a gap at Γ can overstate a cell's band gap.", "check_against_measurements": {"summary": "Against measurements on chalcogenide films and glasses, this method's mean error, and its root-mean-square error in a change, were: density 3% low and 4% (32 cases, and 1 with no value); Young's modulus 14% low and 20% (32 cases); index 7% high and 11% (18 cases); dielectric constant κ 4% high and 24% (8 cases, and 2 with no value); Tauc gap 22% low and 29% (27 cases). Over amorphous materials of all sorts, they were 1% high and 2% for 50 bond lengths, and 1% high and 13% for 53 coordination numbers. Between like materials the Tauc gap did no better than predicting no change. There were too few cases to judge dielectric constant κ. No formation energy or thermal conductivity was compared. The check didn't have the cap on the spectrum, or our DFT code's relaxation, spectra and levels, so the errors with those are untested.", "properties": {"density": {"bar": "met", "least_change_taken_as_resolved": "10%"}, "Young's modulus": {"bar": "missed, with an error in a change of 20%, against a bar of 13% and 44% for predicting no change", "least_change_taken_as_resolved": "22%"}, "refractive index": {"bar": "missed, with an error in a change of 11%, against a bar of 3.5% and 22% for predicting no change", "least_change_taken_as_resolved": "13%"}, "mean bond length": {"bar": "missed, with an error in a change of 2.7% among films, against a bar of 2% and 22% for predicting no change", "least_change_taken_as_resolved": "4%"}, "mean coordination number": {"bar": "missed, with an error in a change of 13% (15% among films), against a bar of 10% and 69% for predicting no change", "least_change_taken_as_resolved": "17%"}}, "failed": {"Tauc gap, between like materials": "an error in a change of 29%, against a bar of 9% and 24% for predicting no change"}}, "density_g_per_cm3": {"mean": 5.39, "standard_error": 0.031, "cells": 6}, "youngs_modulus_gpa": null, "refractive_index": {"mean": 4.257, "standard_error": 0.072, "cells": 6}, "tauc_gap_ev": {"mean": 0.681, "standard_error": 0.046, "cells": 6}, "mean_coordination": {"mean": 2.57, "standard_error": 0.011, "cells": 6}, "mean_bond_length_angstrom": {"mean": 2.674, "standard_error": 0.004, "cells": 6}, "formation_energy_ev_per_atom": {"mean": 0.078, "standard_error": 0.002, "cells": 6}, "reuss_lower_bound_on_youngs_modulus_gpa": null, "neighbours": {"As": {"As": {"number": 0.4, "median_distance_angstrom": 2.506}, "Ge": {"number": 0.45, "median_distance_angstrom": 2.495}, "Te": {"number": 2.2, "median_distance_angstrom": 2.649}}, "Ge": {"As": {"number": 0.237, "median_distance_angstrom": 2.495}, "Ge": {"number": 0.14, "median_distance_angstrom": 2.514}, "Te": {"number": 3.439, "median_distance_angstrom": 2.629}}, "Te": {"As": {"number": 0.31, "median_distance_angstrom": 2.649}, "Ge": {"number": 0.92, "median_distance_angstrom": 2.629}, "Te": {"number": 0.939, "median_distance_angstrom": 2.82}}}, "spectrum": {"note": "Near and below the gap it includes the defect states that so fast a quench leaves. There one cell's transition can dominate, and so coarse a mesh can exaggerate it.", "photon_energy_ev": [0.2, 0.7, 1.2, 1.7, 2.2, 2.7, 3.2, 3.7], "epsilon_2": [0.0, 2.568, 6.913, 12.245, 15.026, 15.333, 13.712, 11.844]}, "each_cells_hse06_gap_between_levels_at_gamma_ev": [0.727, 0.662, null, 0.982, 0.542, 0.943], "hse06_shift_of_the_spectrum_ev": 0.317, "each_cells_refractive_index": [4.361, 4.439, 4.101, 4.127, 4.436, 4.062], "notes_on_the_results": {"why_null": "Values of youngs_modulus_gpa and reuss_lower_bound_on_youngs_modulus_gpa that aren't known to be sound are left out.", "remarks": ["Cell 2 gave no response to a field. As VASP had left it, its gap in r²SCAN is under 0.25 eV, which is too narrow for a finite field.", "Cell 3 gave no response to a field. As VASP had left it, its gap in r²SCAN is under 0.25 eV, which is too narrow for a finite field.", "Cell 4 gave no response to a field. As VASP had left it, its ε∞ was very uneven or far too large, as a level in the gap can make it, and is left out.", "HSE06's highest filled and lowest empty levels at Γ may be a defect's.", "HSE06's shift is how much further apart it puts the six levels on each side of the gap, on average, than r²SCAN does.", "Tauc's line is fitted to the cells' mean r²SCAN spectrum of independent electrons, raised by HSE06's shift, where α is 100,000 to 400,000 cm⁻¹.", "The cells that have a spectrum have a mean density of 5.390 g/cm³.", "These cells' mean spectrum absorbs at the index's wavelength (α is about 30,000 cm⁻¹, before any cap), so that figure is the real part.", "The index depends on the place and the shape of its cut. With a linear ramp from 0.2 eV below the cut to 0.2 eV above it, in place of the cap, it would be 4.274."]}, "run_times": ["melt and quench on a learned NEP in LAMMPS, and an anneal on PET-MAD-S 1.6, 6 runs (100 atoms): 865 to 895 s each on 4 vCPUs (AMD EPYC).", "r²SCAN+rVV10 relaxation in our DFT code, 6 runs (100 atoms): 81 to 244 s each on 8 vCPUs (AMD EPYC).", "r²SCAN optical spectrum and HSE06 levels in our DFT code, 6 runs (100 atoms): 126 to 303 s each on 16 vCPUs (AMD EPYC, Intel Xeon)."]}